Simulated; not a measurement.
{"formula": "Bi2WO6", "space_group": "Pca2_1", "property": "formation and cohesive energy", "units": {"formation energy": "eV per atom", "cohesive energy": "eV per atom"}, "notes": ["The measured volume is a single paper's, mostly at room temperature, and other papers' can differ from it by 1 or 2%.", "These energies are for 0 K, without zero-point motion, and without spin–orbit coupling unless their method names it.", "The starting structure is a measured one from the Crystallography Open Database, with 36 atoms in the primitive cell.", "The ground states with a U are in PBE+U (U = 6.2 eV on W).", "A method without structure_from relaxed the crystal itself. Its time sums all of its runs on this crystal, with any search of magnetic orders. A method with structure_from starts from that ground state, whose runs its time leaves out, and so does one with relaxed_again_from, which then relaxes the crystal by its own method. Runs on elements and free atoms, which many crystals share, are mostly left out too. Machines differ, so like runs' times can differ severalfold. K-points are counted before symmetry."], "calculated": {"the local density approximation": [{"method": "LDA", "program": "our DFT code", "notes": ["Its PAW files were made for PBE, and in tests two programs' LDA formation energies typically differed by 0.01 eV per atom, and by 0.02 in oxides."], "values": {"formation energy": -2.012}, "vCPU_hours": 0.74, "longest_run": "Our DFT code, LDA single point (36 atoms, 18 k-points, spin-polarised): 1.7 min on 4 vCPUs (AMD EPYC)"}], "GGAs": [{"method": "BLYP", "program": "our DFT code", "values": {"formation energy": -1.778}, "vCPU_hours": 0.79, "longest_run": "Our DFT code, BLYP relaxation (36 atoms, 18 k-points, 12 steps): 78 s on 16 vCPUs (Intel Xeon)"}, {"method": "PBE", "program": "VASP 6.6.1", "values": {"formation energy": -1.699}}, {"method": "PBE", "program": "our DFT code", "values": {"formation energy": -1.703}, "vCPU_hours": 0.7, "longest_run": "Our DFT code, PBE relaxation (36 atoms, 12 k-points, 9 steps): 63 s on 4 vCPUs (AMD EPYC)"}, {"method": "PBEsol", "program": "our DFT code", "values": {"formation energy": -1.767}, "vCPU_hours": 0.76, "longest_run": "Our DFT code, PBEsol single point (36 atoms, 18 k-points, spin-polarised): 1.7 min on 4 vCPUs (AMD EPYC)"}, {"method": "PBEsol", "program": "VASP 6.6.1", "values": {"formation energy": -1.766}}, {"method": "revPBE", "program": "our DFT code", "values": {"formation energy": -1.562}, "vCPU_hours": 0.65, "longest_run": "Our DFT code, revPBE relaxation (36 atoms, 12 k-points, 9 steps): 63 s on 4 vCPUs (AMD EPYC)"}, {"method": "RPBE", "program": "our DFT code", "values": {"formation energy": -1.559}, "vCPU_hours": 0.74, "longest_run": "Our DFT code, RPBE relaxation (36 atoms, 12 k-points, 10 steps): 62 s on 4 vCPUs (AMD EPYC)"}], "GGAs with dispersion forces": [{"method": "BEEF-vdW", "program": "VASP 6.6.1", "values": {"formation energy": -1.727}}, {"method": "optB86b-vdW", "program": "VASP 6.6.1", "values": {"formation energy": -1.862}}, {"method": "optB88-vdW", "program": "VASP 6.6.1", "values": {"formation energy": -1.929}}, {"method": "PBE+D3", "program": "our DFT code", "values": {"formation energy": -1.752}, "vCPU_hours": 0.77, "longest_run": "Our DFT code, PBE+D3 single point with band energies (36 atoms, 18 k-points, bands at 47 k-points): 70 s on 16 vCPUs (AMD EPYC)"}, {"method": "rev-vdW-DF2", "program": "VASP 6.6.1", "values": {"formation energy": -1.847}}, {"method": "revPBE+D3", "program": "our DFT code", "values": {"formation energy": -1.664}, "vCPU_hours": 0.78, "longest_run": "Our DFT code, revPBE+D3 single point (36 atoms, 18 k-points, spin-polarised): 1.7 min on 4 vCPUs (AMD EPYC)"}, {"method": "rVV10", "program": "VASP 6.6.1", "values": {"formation energy": -1.898}}, {"method": "vdW-DF-cx", "program": "VASP 6.6.1", "values": {"formation energy": -1.803}}, {"method": "vdW-DF2", "program": "VASP 6.6.1", "values": {"formation energy": -1.976}, "notes_on_the_results": {"notes": ["Its relaxed structure has space group Aea2, to within 0.1 Å."]}}, {"method": "vdW-DF3-opt2", "program": "VASP 6.6.1", "values": {"formation energy": -1.882}}], "meta-GGAs": [{"method": "LAK", "program": "VASP 6.6.1", "values": {"formation energy": -1.899}}, {"method": "MS2", "program": "VASP 6.6.1", "values": {"formation energy": -1.707}}, {"method": "revTPSS", "program": "VASP 6.6.1", "notes": ["In our tests this functional took one or more elements, which it isn't run on, to energies that seem too low by over 0.1 eV per atom. A compound could do the same."], "values": {"formation energy": -1.705}}, {"method": "r²SCAN", "program": "our DFT code", "values": {"formation energy": -1.844, "cohesive energy": 5.13}, "vCPU_hours": 0.66, "longest_run": "Our DFT code, r²SCAN single point (36 atoms, 18 k-points, spin-polarised): 61 s on 4 vCPUs (AMD EPYC)"}, {"method": "r²SCAN", "program": "VASP 6.6.1", "values": {"formation energy": -1.845, "cohesive energy": 5.11}}, {"method": "r²SCAN", "program": "ABINIT 10.8.3", "notes": ["With this program's PAW files, the formation energies of some oxides, nitrides and fluorides lay 0.04 to 0.07 eV per atom from another program's in tests."], "values": {"formation energy": -1.829}}, {"method": "r²SCAN+D3", "program": "our DFT code", "values": {"formation energy": -1.873}, "vCPU_hours": 0.77, "longest_run": "Our DFT code, r²SCAN+D3 single point (36 atoms, 18 k-points, spin-polarised): 52 s on 4 vCPUs (AMD EPYC)"}, {"method": "r²SCAN+D4", "program": "our DFT code", "values": {"formation energy": -1.893}, "vCPU_hours": 0.91, "longest_run": "Our DFT code, r²SCAN+D4 single point (36 atoms, 18 k-points, spin-polarised): 1.9 min on 4 vCPUs (AMD EPYC)"}, {"method": "r²SCAN+rVV10", "program": "our DFT code", "values": {"formation energy": -1.902, "cohesive energy": 5.3}, "vCPU_hours": 0.96, "longest_run": "Our DFT code, r²SCAN+rVV10 single point (36 atoms, 18 k-points, spin-polarised): 40 s on 16 vCPUs (Intel Xeon)"}, {"method": "SCAN", "program": "VASP 6.6.1", "values": {"formation energy": -1.744}}, {"method": "r²SCAN+rVV10, corrected for spin–orbit coupling", "program": "our DFT code", "structure_from": "r²SCAN+rVV10", "spin_orbit_shift_from": {"formation energy": "r²SCAN+rVV10+SOC in our DFT code"}, "values": {"formation energy": -1.792}, "vCPU_hours": 0.24, "longest_run": "Our DFT code, r²SCAN+rVV10+SOC single point with band energies (36 atoms, 12 k-points, bands at 16 k-points): 54 s on 16 vCPUs (AMD EPYC)"}, {"method": "r²SCAN, corrected for spin–orbit coupling", "program": "our DFT code", "structure_from": "r²SCAN", "spin_orbit_shift_from": {"formation energy": "r²SCAN+SOC in our DFT code"}, "values": {"formation energy": -1.732}, "vCPU_hours": 0.21, "longest_run": "Our DFT code, r²SCAN+SOC single point with band energies (36 atoms, 12 k-points, bands at 13 k-points): 47 s on 16 vCPUs (AMD EPYC)"}], "functionals with a Hubbard U": [{"method": "PBE+U", "program": "our DFT code", "is_fitted_to_such_measurements": true, "notes": ["The reference energies of O₂, F₂, Cl₂ and each metal with a U, and most values of U, were fitted to measured formation enthalpies, which may have included this crystal's."], "values": {"formation energy": -1.894}, "vCPU_hours": 1.2, "longest_run": "Our DFT code, PBE+U relaxation (36 atoms, 18 k-points, 10 steps): 74 s on 16 vCPUs (Intel Xeon)"}], "hybrid functionals": [{"method": "B3LYP", "program": "our DFT code", "values": {"formation energy": -1.775}, "vCPU_hours": 1.8, "longest_run": "Our DFT code, B3LYP relaxation (36 atoms, 12 k-points, 9 steps): 3.7 min on 16 vCPUs (AMD EPYC)"}, {"method": "HSE06", "program": "our DFT code", "values": {"formation energy": -1.645}, "vCPU_hours": 1.8, "longest_run": "Our DFT code, HSE06 relaxation (36 atoms, 12 k-points, 10 steps): 2.7 min on 16 vCPUs (AMD EPYC)"}, {"method": "HSE06", "program": "VASP 6.6.1", "values": {"formation energy": -1.646}}, {"method": "HSE06+D3", "program": "our DFT code", "values": {"formation energy": -1.67}, "vCPU_hours": 2.5, "longest_run": "Our DFT code, HSE06+D3 relaxation (36 atoms, 12 k-points, 8 steps): 2.9 min on 16 vCPUs (AMD EPYC)"}, {"method": "HSEsol", "program": "our DFT code", "values": {"formation energy": -1.711}, "vCPU_hours": 4.1, "longest_run": "Our DFT code, HSEsol relaxation (36 atoms, 12 k-points, 8 steps): 11 min on 16 vCPUs (AMD EPYC)"}, {"method": "PBE0", "program": "our DFT code", "values": {"formation energy": -1.661}, "vCPU_hours": 2.0, "longest_run": "Our DFT code, PBE0 relaxation (36 atoms, 12 k-points, 10 steps): 4.5 min on 16 vCPUs (AMD EPYC)"}, {"method": "r²SCAN0", "program": "our DFT code", "values": {"formation energy": -1.747}, "vCPU_hours": 2.2, "longest_run": "Our DFT code, r²SCAN0 relaxation (36 atoms, 12 k-points, 9 steps): 2.7 min on 16 vCPUs (AMD EPYC)"}, {"method": "r²SCANh", "program": "our DFT code", "values": {"formation energy": -1.804}, "vCPU_hours": 1.7, "H100_GPU_hours": 0.001, "longest_run": "Our DFT code, r²SCANh relaxation (36 atoms, 12 k-points, 7 steps): 2.8 min on 16 vCPUs (Intel Xeon)"}, {"method": "HSE06, corrected for spin–orbit coupling", "program": "our DFT code", "structure_from": "HSE06", "spin_orbit_shift_from": {"formation energy": "r²SCAN+SOC in our DFT code"}, "values": {"formation energy": -1.534}, "vCPU_hours": 0.98, "longest_run": "Our DFT code, HSE06+SOC single point with band energies (18 atoms, 15 k-points, bands at 2 k-points): 3.5 min on 16 vCPUs (Intel Xeon)"}]}, "without_a_value": [{"methods": ["AM05 in VASP"], "why": "It ran, and gave no value of this that we count. Its report says: Elemental O couldn't be calculated in AM05, so there is no formation energy."}, {"methods": ["r²SCAN-L in VASP"], "why": "Our set-up doesn't run it."}, {"methods": ["OFR2 in VASP"], "why": "Our set-up doesn't run it."}], "notes_on_the_results": {"notes_on_several_methods": [{"methods": ["BLYP", "PBE", "revPBE", "RPBE", "BEEF-vdW", "PBE+U", "B3LYP", "HSE06", "PBE0", "HSE06, corrected for spin–orbit coupling"], "note": "Its relaxed structure has space group Aea2."}]}}